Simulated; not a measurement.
{"step": "SiH(CH3)3* → SiH(CH3)2* + CH3*", "covered_by": "Cl*, 6 in the cell, or 5.9 a nm²", "face": "Ru(0001)", "about": "Part of a network of reactions for the thermal atomic layer deposition of Ru on itself. The slab was cut from the crystal at rev-vdW-DF2's lattice (a = 2.711, c = 4.276 Å), and is 6.4 Å thick, with its lowest 50% of atoms held. In rev-vdW-DF2's tests of this slab with Cl, CO and an adatom, a finer k-mesh than the energies' moved an energy of adsorption by up to 0.01 eV (0.5%), a wider cell (where the site was the same) by 0.01 eV (0.6%), and more held layers by 0.07 eV (3.3%), where the percentages are of those energies' mean size.", "method": "Plane-wave PAW DFT in our DFT code. rev-vdW-DF2 made the structures and vibrations, from starts that learned potentials proposed, and r²SCAN+rVV10, optB88-vdW and RPBE are single points on those structures. optB88-vdW is close kin to rev-vdW-DF2, so their agreement shows little. RPBE has no dispersion, so it binds large fragments too weakly, to the slab and to each other. A star marks what is adsorbed. Energies are electronic, with no zero-point energy unless they say so. PET-MAD ran with D3 dispersion. The slab is Ru64, with its lowest 32 atoms held, in a cell of 1.02 nm² by 25 Å, with a dipole correction. Its k-mesh is 2×2 shifted for structures and 3×3 shifted for energies, which are extrapolated from a Gaussian smearing of 0.2 eV. Each energy had a search for lower electronic states. rev-vdW-DF2's also tested for a magnet, and the other methods have spin only where it found one. In a bond or a structure the slab's atoms are marked (s) and the layer's (l), and z is from the slab's highest atom under the layer alone. Atoms count as bonded within 1.22 times the sum of their covalent radii plus 0.1 Å, and hollows of different stacking aren't told apart. Wavenumbers are with the slab held still, so by the reduced mass the stretch of a bond to one of its atoms is too low, by up to about half where that atom is much the lighter. The layer is held still too, so the stretch of a heavy atom's bond to one of its light atoms can be several times too low. The layer's copies are spectators, and whatever the equation names is added to them. Every structure has that same count, which stay whole on the slab but are arranged anew, and its energy is taken against the layer alone, as its own search arranged it, which needn't be the lowest way. What is added can squeeze the spectators into the rest of a small cell, which can cost more than on a wide face at this coverage. Only a metal atom that is added, bare or in a complex, may bond to spectators, and not if one of its ligands is their like. Any other bond to one counts as another species, and so as another step. Whether such a layer would form, or last at a process's temperature, isn't tested here. Each reactant and product is at its lowest found, in a cell of its own with the whole layer. But SiH(CH3)3* was sought by landing the free molecule, so a lower form may lie behind a barrier. A path may pass through such a form, and the values still count from the given one.", "the_layer_alone_in_rev-vdW-DF2": {"copies_by_their_bonds": {"Cl to 3 Ru": 4, "Cl to 2 Ru": 2}}, "search": "The learned potential PET-MAD began 18 scans and 40 guesses with the bonds half made, tried tops in 96 further arrangements of the spectators, and refined the lowest. DFT tried 2 of its lowest paths, and a lower one may exist. Moves between sites, of the spectators too, are taken to be faster than the step.", "known_errors": ["Against 15 barriers of small molecules on Ru, Rh, Ir and NiAl, derived from measurements (three are those of functionals that match molecular beams, one of them RPBE), the mean absolute error was 0.41 eV (46% of the mean size) in rev-vdW-DF2, 0.50 (55%) in r²SCAN+rVV10, 0.35 (39%) in optB88-vdW and 0.16 (18%) in RPBE. On average rev-vdW-DF2 put the 7 from the gas 0.56 eV (77%) too low, the 5 splittings on the surface 0.29 eV (31%) too low and the 3 recombinations 0.28 eV (22%) too high. In rev-vdW-DF2, 29 differences between them of over 0.2 eV (0.87 on average) were 58% off, and 86% had the right sign. So rev-vdW-DF2 missed our pass mark (0.2 eV and 25%, with differences under 50% off and 85% right in sign). RPBE met it. Trends between faces are barely tested. No measured case had a halogen, a precursor or a large ligand, or was on Mo or a silicide.", "That check is of clean faces. Among spectators only two values were checked, water's binding among O on Ru and CO's barrier to burning among O on Rh (with 0.44 of a layer, against the measured 0.5), and the mean absolute error was 0.18 eV (20% of the mean size) in rev-vdW-DF2, 0.33 (37%) in r²SCAN+rVV10, 0.18 (21%) in optB88-vdW and 0.27 (30%) in RPBE. These are too few for a pass.", "A lower arrangement may exist. A fragment that is no step's reactant has seldom had such a start.", "Of 161 random states and tops on covered faces, a search twice as long from another seed found one lower by over 0.1 eV for 29 (18%), by 1.12 eV at most, and only a higher one for 25. It found one for 1 of the 2 that had none.", "In 14 random cases with no spin in the narrower cells, VASP's r²SCAN+rVV10 gave the saddles' heights over their two ends within 0.008 eV of this program's on average (1.0% of their mean size), and 0.04 eV at worst."], "outcome": "On the lowest proposed path DFT couldn't converge this step's saddle, so the barrier is only an estimate, which may be too high or too low. The top is no stationary point: DFT relaxed it with its reacting coordinates held where PET-MAD's path was highest, and with springs on any other bond within the adsorbate that was about to part. ", "top_above_the_free_molecule_eV": {"clean": {"r²SCAN+rVV10": -0.03, "optB88-vdW": 0.51, "RPBE": 1.89}}, "in_rev-vdW-DF2": {"apart": {"SiH(CH3)3*": "H to 1 Ru", "CH3*": "C to 1 Ru"}, "at_the_top": {"bonds_to_the_slab_Å": {"Si5–Ru(s)": [2.5, 2.66], "H6–Ru(s)": [1.67], "C7–Ru(s)": [2.33]}, "own_bonds_Å": {"C1–Si5": 1.9, "Si5–H6": 1.77, "Si5–C7": 2.11, "Si5–C11": 1.9}, "bader_charge_e": 0.09, "bader_charges_e": {"C1": -0.69, "Si5": 2.13, "C7": -0.58}, "work_function_eV": {"the_layer_alone": 5.26, "with_it": 4.89}, "wavenumbers_cm-1": "78i 111 116 164 192 219 231 262 308 326 354 358 383 431 546 639 649 709 758 775 801 832 898 1171 1231 1246 1358 1368 1394 1411 1423 1428 1779 2927 2937 2943 2952 3007 3009 3067 3081 3095", "to_the_nearest_spectators_Å": ["H9–Cl(l) 2.49", "H4–Cl(l) 2.52", "H8–Cl(l) 2.62"]}}, "notes": ["In RPBE the reactant lies above the free molecule at this structure, so barriers and rates from that state mean little there."], "doubts": ["The barrier to getting through the layer from the gas has no estimate here, and may be what limits this step."], "run_times": ["a search for a fragment's layers with the learned potential PET-MAD (77 atoms): 969 s on 16 vCPUs (AMD EPYC).", "anneals by molecular dynamics, and relaxations with a learned potential, and not DFT (70 atoms): 92 s on one shared H100.", "relaxations with a learned potential, and not DFT (70 atoms): 1 s on one shared H100.", "rev-vdW-DF2 relaxation of a slab in our DFT code, 4 runs (70 atoms): 33 to 39 s each on 16 vCPUs (AMD EPYC).", "rev-vdW-DF2 single point on a slab in our DFT code, with a search for lower electronic states, 4 runs (70 to 84 atoms): 27 to 992 s each on 16 vCPUs (AMD EPYC, Intel Xeon).", "a search for a fragment's poses with the learned potential PET-MAD (78 atoms): 871 s on 16 vCPUs (Intel Xeon).", "a search for a step's saddles with the learned potential PET-MAD, 2 runs (78 to 84 atoms): 1,568 to 3,383 s each on 16 vCPUs (Intel Xeon).", "a search for a fragment's poses among spectators with the learned potential PET-MAD (84 atoms): 478 s on 16 vCPUs (Intel Xeon).", "rev-vdW-DF2 search for a saddle and its ends in our DFT code, with the learned potential PET-MAD choosing the steps (84 atoms): 6,747 s on 16 vCPUs (Intel Xeon).", "r²SCAN+rVV10 single point on a slab in our DFT code, with a search for lower electronic states, 2 runs (70 to 84 atoms): 141 to 178 s each on 16 vCPUs (AMD EPYC).", "optB88-vdW single point on a slab in our DFT code, with a search for lower electronic states, 2 runs (70 to 84 atoms): 41 to 58 s each on 16 vCPUs (AMD EPYC).", "RPBE single point on a slab in our DFT code, with a search for lower electronic states, 2 runs (70 to 84 atoms): 38 to 62 s each on 16 vCPUs (AMD EPYC).", "rev-vdW-DF2 force constants of an adsorbate by finite differences in our DFT code, 3 runs (84 atoms): 332 to 879 s each on 16 vCPUs (AMD EPYC, Intel Xeon)."]}